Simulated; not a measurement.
{"formula": "Ca3Ni2Ge2", "space_group": "Pbcm", "property": "relaxed structure and formation energy", "method": {"name": "r²SCAN", "program": "dft", "known_error": "On alloys and other crystals with few anions or none in our tests, it missed measured formation enthalpies by 0.05 eV per atom and volumes by 1.5% on average. Its competing phases and elements may have used any of our builds. Put on one zero, their energies agreed within 0.13 meV per atom in nine of ten, but about one magnetic run in fifty ended in another state."}, "notes": ["A learned potential took the relaxation's first steps, and DFT finished it. No distortion of lower symmetry was looked for, except any that an order of spins or orbitals brings, so the crystal may be unstable against one.", "The hull is built from a list of measured and predicted phases of these elements, in the same method. Most of those were relaxed by a learned potential and then loosely by DFT, which in a few left the potential's cell as it was.", "In our tests the cohesive energies of 22 transition metals missed by 0.4 eV per atom on average, and a compound carries its elements' errors in proportion.", "The states at the Fermi level are averaged over about 0.1 eV.", "A label such as Ca1 counts that element's sites, in the structure's order.", "The formation energy is relative to fcc Ca, ferromagnetic fcc Ni and diamond Ge.", "Our list of phases has no other structure of this formula, so none was compared."], "values": {"formation_energy_eV_per_atom": -0.572, "energy_above_hull_meV_per_atom": 2, "cohesive_energy_eV_per_atom": 3.9, "band_gap_eV": 0.0, "states_at_fermi_level_per_eV_per_atom": 0.36, "unenhanced_sommerfeld_coefficient_mJ_per_K2_per_mol_of_atoms": 0.85, "density_g_per_cm3": 4.46, "volume_Å3_per_atom": 20.35, "magnetic_order": "none", "dimensions_of_bonding": 3, "is_polar": false, "nearest_neighbours_Å": {"Ni–Ge": 2.43, "Ca–Ni": 2.86, "Ca–Ge": 2.91}, "neighbours": {"Ca1": "5 Ge at 2.91 to 3.21 Å, 4 Ni (2 at 3.11 and 2 at 3.12 Å) and 6 Ca (2 at 3.49, 2 at 3.60 and 2 at 3.63 Å)", "Ca2": "4 Ni at 2.86 to 3.22 Å, 5 Ge at 3.02 to 3.49 Å and 5 Ca at 3.43 to 3.63 Å", "Ni": "3 Ge (1 at 2.43, 1 at 2.44 and 1 at 2.48 Å), 1 Ni at 2.53 Å and 6 Ca at 2.86 to 3.22 Å", "Ge1": "4 Ni (2 at 2.43 and 2 at 2.44 Å) and 8 Ca at 3.16 to 3.49 Å [distorted icosahedron]", "Ge2": "2 Ni at 2.48 Å (119° apart) and 7 Ca at 2.91 to 3.18 Å"}, "lowest_mixture_of_other_formulas": [{"formula": "Ca4Ni4Ge3", "space_group": "Cmcm", "share_of_atoms": 0.786, "formation_energy_eV_per_atom": -0.534, "structure_is_from": "the Materials Project"}, {"formula": "Ca2Ge", "space_group": "Pnma", "share_of_atoms": 0.214, "formation_energy_eV_per_atom": -0.723, "structure_is_from": "the Materials Project"}], "energy_above_that_mixture_meV_per_atom": 2}, "structure": {"cell": {"a": 5.575, "b": 7.974, "c": 12.819}, "sites": [["Ca", "4d", 0.1503, 0.2406, 0.25], ["Ca", "8e", 0.3658, 0.6138, 0.6034], ["Ni", "8e", 0.1158, 0.5238, 0.0834], ["Ge", "4c", 0.1097, 0.25, 0], ["Ge", "4d", 0.3236, 0.5878, 0.25]], "relaxed_in": "r²SCAN", "before_relaxation": {"source": "a calculated one from the Alexandria database", "space_group": "Pbcm", "cell": {"a": 5.627, "b": 8.043, "c": 12.891}, "sites": [["Ca", "4d", 0.1487, 0.2407, 0.25], ["Ca", "8e", 0.3653, 0.6135, 0.6035], ["Ni", "8e", 0.1175, 0.5233, 0.0843], ["Ge", "4c", 0.1098, 0.25, 0], ["Ge", "4d", 0.3253, 0.5881, 0.25]]}}, "notes_on_the_results": {"notes": ["No lower state came from starting with parallel or opposed spins."]}, "run_times": {"relaxation_and_ground_state": ["The learned potential PET-OMat, first guess at the structure, which DFT may not use (28 atoms): 11 s on 4 vCPUs (AMD EPYC).", "r²SCAN single point (28 atoms, 16 k-points, spin-polarised): 84 s on 4 vCPUs (Intel Xeon).", "r²SCAN single point, 12 runs: from 8 s (28 atoms, 60 k-points, light settings) to 61 s (28 atoms, 60 k-points, spin-polarised, light settings) on 16 vCPUs, summing to 7.6 min.", "r²SCAN relaxation (28 atoms, 105 k-points, 5 steps): 21 s on 16 vCPUs (AMD EPYC).", "r²SCAN single point with band energies (28 atoms, 105 k-points, bands at 102 k-points): 76 s on 16 vCPUs (Intel Xeon).", "Together these used 2.6 vCPU-hours."]}}